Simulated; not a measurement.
{"formula": "K3Tb(PO4)2", "space_group": "P2_1/m", "property": "Bader charges", "method": {"name": "r²SCAN, with Bader's analysis of the density", "program": "our DFT code", "known_error": "In our tests on ten compounds of lanthanides with 4f in the core, our DFT code's charge on the lanthanide was 0.03 to 0.08 e higher than VASP's, and no other element's differed by more."}, "notes": ["A Bader charge is not an oxidation state: in a salt it's usually smaller, and in an alloy it also counts how the atoms share the space.", "Our own script averages the atoms' charges, and gives any maximum of the density on a bond between two like atoms of a non-metal or metalloid to those atoms.", "The remaining notes are on the crystal's structure and ground state.", "Tb is calculated as trivalent, with its 4f electrons held in the core, so their moment and levels are left out. Its PAW file is pslibrary's, regenerated with an added f projector that was set by agreement with VASP.", "Tb's filled 4f level can really lie above the anions' bands, and narrow the gap greatly.", "The gap in r²SCAN is usually too narrow, unless a real 4f level lies inside it."], "values": {"mean_charges_e": {"K": 0.86, "Tb": 2.31, "P": 3.86, "O": -1.58}, "mean_basin_volumes_Å3": {"K": 17.9, "Tb": 13.7, "P": 2.7, "O": 15.2}}, "structure": {"cell": {"a": 7.377, "b": 5.62, "c": 9.381, "beta": 90.78}, "sites": [["K", "2e", 0.0052, 0.25, 0.1906], ["K", "2e", 0.2983, 0.25, 0.9185], ["K", "2e", 0.8649, 0.25, 0.5898], ["Tb", "2e", 0.5064, 0.25, 0.2899], ["P", "2e", 0.3133, 0.25, 0.5732], ["P", "2e", 0.73, 0.25, 0.9108], ["O", "2e", 0.2177, 0.25, 0.4252], ["O", "2e", 0.5175, 0.25, 0.5431], ["O", "2e", 0.6723, 0.25, 0.0687], ["O", "2e", 0.9359, 0.25, 0.8978], ["O", "4f", 0.2602, 0.026, 0.6587], ["O", "4f", 0.3489, 0.5262, 0.1641]], "relaxed_in": "r²SCAN", "starting_structure": "a measured one from the Crystallography Open Database"}, "ground_state": {"method": "r²SCAN", "program": "our DFT code", "energy_above_hull_meV_per_atom": 0, "magnetic_order_without_4f_moments": "none"}, "run_times": {"this_property": ["Our DFT code, r²SCAN single point with Bader charges (28 atoms, 96 k-points): 21 s on 16 vCPUs (AMD EPYC)."]}}